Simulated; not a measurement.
{"formula": "Ba2IrAuZn6", "space_group": "Fm-3m", "property": "relaxed structure and formation energy", "method": {"name": "r²SCAN", "program": "dft", "known_error": "On alloys and other crystals with few anions or none in our tests, it missed measured formation enthalpies by 0.05 eV per atom and volumes by 1.5% on average. Its competing phases and elements may have used any of our builds. Put on one zero, their energies agreed within 0.13 meV per atom in nine of ten, but about one magnetic run in fifty ended in another state."}, "notes": ["A learned potential took the relaxation's first steps, and DFT finished it. No distortion of lower symmetry was looked for, except any that an order of spins or orbitals brings, so the crystal may be unstable against one.", "The values with spin–orbit coupling rest on a further run, with no atom moved. All the others leave it out.", "The hull is built from a list of measured and predicted phases of these elements, in the same method. Most of those were relaxed by a learned potential and then loosely by DFT, which in a few left the potential's cell as it was.", "In our tests the cohesive energies of 22 transition metals missed by 0.4 eV per atom on average, and a compound carries its elements' errors in proportion.", "The states at the Fermi level are averaged over about 0.1 eV.", "The formation energy is relative to bcc Ba, fcc Ir, fcc Au and hcp Zn.", "Our list of phases has no other structure of this formula, so none was compared."], "values": {"formation_energy_eV_per_atom": -0.353, "energy_above_hull_meV_per_atom": 57, "cohesive_energy_eV_per_atom": 2.7, "band_gap_eV": 0.0, "states_at_fermi_level_per_eV_per_atom": 0.33, "unenhanced_sommerfeld_coefficient_mJ_per_K2_per_mol_of_atoms": 0.77, "density_g_per_cm3": 7.42, "volume_Å3_per_atom": 23.63, "magnetic_order": "none", "formation_energy_with_spin_orbit_eV_per_atom": -0.361, "band_gap_with_spin_orbit_eV": 0.0, "states_at_fermi_level_with_spin_orbit_per_eV_per_atom": 0.32, "dimensions_of_bonding": 3, "is_polar": false, "nearest_neighbours_Å": {"Ir–Zn": 2.41, "Au–Zn": 2.49, "Ba–Zn": 3.47}, "neighbours": {"Ba": "12 Zn at 3.47 Å [cuboctahedron]", "Ir": "6 Zn at 2.41 Å [octahedron]", "Au": "6 Zn at 2.49 Å [octahedron]", "Zn": "1 Ir at 2.41 Å, 1 Au at 2.49 Å (Ir–Zn–Au 180°), 4 Zn at 3.41 Å and 4 Ba at 3.47 Å"}, "lowest_mixture_of_other_formulas": [{"formula": "BaIrZn3", "space_group": "Imma", "share_of_atoms": 0.5, "formation_energy_eV_per_atom": -0.393, "structure_is_from": "OQMD"}, {"formula": "Ba2Au3Zn", "space_group": "Fmmm", "share_of_atoms": 0.2, "formation_energy_eV_per_atom": -0.712, "structure_is_from": "OQMD"}, {"formula": "BaZn13", "space_group": "Fm-3c", "share_of_atoms": 0.175, "formation_energy_eV_per_atom": -0.216, "structure_is_from": "the Materials Project"}, {"formula": "BaZn5", "space_group": "Cmcm", "share_of_atoms": 0.125, "formation_energy_eV_per_atom": -0.26, "structure_is_from": "the Materials Project"}], "energy_above_that_mixture_meV_per_atom": 57}, "structure": {"cell": {"a": 9.814}, "sites": [["Ba", "8c", 0.25, 0.25, 0.25], ["Ir", "4a", 0, 0, 0], ["Au", "4b", 0.5, 0.5, 0.5], ["Zn", "24e", 0.2459, 0, 0]], "relaxed_in": "r²SCAN", "before_relaxation": {"source": "a calculated one from the Alexandria database", "space_group": "Fm-3m", "cell": {"a": 9.941}, "sites": [["Ba", "8c", 0.25, 0.25, 0.25], ["Ir", "4a", 0, 0, 0], ["Au", "4b", 0.5, 0.5, 0.5], ["Zn", "24e", 0.2458, 0, 0]]}}, "notes_on_the_results": {"notes": ["No lower state came from starting with parallel spins."]}, "run_times": {"relaxation_and_ground_state": ["The learned potential PET-MAD, first guess at the structure, which DFT may not use (10 atoms): 9 s on 4 vCPUs (AMD EPYC).", "r²SCAN single point, 5 runs (10 atoms): from 6 s (5×5×5 k-mesh, light settings) to 21 s (4×4×4 k-mesh, spin-polarised) on 4 vCPUs (Intel Xeon), summing to 59 s.", "r²SCAN relaxation (10 atoms, 6×6×6 k-mesh, 4 steps): 25 s on 4 vCPUs (Intel Xeon).", "r²SCAN single point with band energies (10 atoms, 6×6×6 k-mesh, bands at 45 k-points): 14 s on 4 vCPUs (AMD EPYC).", "r²SCAN single point with density of states (10 atoms, 5×5×5 k-mesh, 10×10×10 k-mesh for the density of states): 16 s on 4 vCPUs (Intel Xeon).", "r²SCAN+SOC single point with density of states (10 atoms, 5×5×5 k-mesh, 10×10×10 k-mesh for the density of states): 11 s on 16 vCPUs (AMD EPYC).", "Together these used 11 vCPU-minutes."]}}